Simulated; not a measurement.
{"formula": "CsAuI3", "space_group": "I4/mmm", "property": "Seebeck coefficient against doping and temperature", "of": {"carriers": "electrons"}, "method": {"name": "Boltzmann equation at a constant relaxation time, on r²SCAN's bands with spin–orbit coupling and without rVV10", "program": "The DFT code and BoltzTraP2 26.3.1", "known_error": "In our tests on 18 doped crystals with gaps under 1 eV in r²SCAN, it missed 76 measured coefficients by 24 μV/K in the median, and nine in ten by under 100."}, "notes": ["BoltzTraP2 interpolated the bands from 281 k-points that symmetry leaves distinct, and misses further points near the edges by about 1 meV.", "The undoped values hang on the gap, and the coefficient above all on the assumption that electrons and holes have the same relaxation time. At 300 K they hold only for a perfect crystal, since a real one's defects can outnumber so few carriers.", "Each mass is that of one parabolic band with as many electrons and the same conductivity or Seebeck coefficient. Those are of the electrons alone, and count the undoped crystal's own among them.", "While one sign of carrier conducts, the coefficient depends on how the relaxation time changes with energy, and not on its length. The second set of values has scattering in proportion to the density of states, which in doped crystals missed measurements by more, nearly always falling short, and sometimes had the wrong sign.", "The highest power factor is sought among the dopings of 10¹⁷ to 10²¹ per cm³ that give the coefficient the carriers' own sign, and leave the Fermi level within 0.5 eV of the gap.", "Doping only moves the Fermi level in the static crystal's bands, which is crude at 10²¹ per cm³. Phonon drag and polarons are left out, and whether the crystal can be so doped or so heated isn't calculated."], "caution": "Some of these results are doubtful; see the notes after them.", "structure": {"cell": {"a": 8.216, "c": 11.992}, "sites": [["Cs", "4d", 0, 0.5, 0.25], ["Au", "2a", 0, 0, 0], ["Au", "2b", 0, 0, 0.5], ["I", "4e", 0, 0, 0.2183], ["I", "8h", 0.2689, 0.2689, 0]], "relaxed_in": "r²SCAN+rVV10", "starting_structure": "a measured one from the Crystallography Open Database"}, "values": {"net_doping_per_cm3": [1e+18, 1e+19, 1e+20, 1e+21], "seebeck_coefficient_microvolt_per_K": {"300 K": [-499, -301, -113, -24], "600 K": [-296, -362, -175, -44], "900 K": [-90, -227, -214, -61]}, "seebeck_coefficient_with_scattering_by_density_of_states_microvolt_per_K": {"300 K": [-469, -274, -94, 12], "600 K": [-309, -334, -145, 1], "900 K": [-140, -236, -177, -18]}, "seebeck_coefficient_by_axis_microvolt_per_K": {"a": {"300 K": [-499, -302, -113, -23], "600 K": [-301, -362, -175, -43], "900 K": [-96, -231, -214, -60]}, "c": {"300 K": [-417, -220, -70, -107], "600 K": [499, -291, -298, -153], "900 K": [423, 315, -336, -171]}}, "conductivity_over_relaxation_time_1e18_per_ohm_m_s": {"300 K": [0.14, 1.4, 12, 60], "600 K": [0.21, 1.1, 10, 58], "900 K": [1.3, 1.6, 9.0, 54]}, "conductivity_over_relaxation_time_by_axis_1e18_per_ohm_m_s": {"a": {"300 K": [0.21, 2.0, 18, 90], "600 K": [0.31, 1.7, 16, 86], "900 K": [1.9, 2.4, 13, 81]}, "c": {"300 K": [0.00061, 0.0054, 0.024, 1.1], "600 K": [0.0038, 0.0042, 0.034, 1.3], "900 K": [0.051, 0.035, 0.064, 1.4]}}, "undoped_seebeck_coefficient_microvolt_per_K": {"300 K": -49, "600 K": -57, "900 K": -68}, "undoped_seebeck_coefficient_with_scattering_by_density_of_states_microvolt_per_K": {"300 K": -13, "600 K": -108, "900 K": -124}, "undoped_seebeck_coefficient_by_axis_microvolt_per_K": {"a": {"300 K": -61, "600 K": -65, "900 K": -75}, "c": {"300 K": 891, "600 K": 569, "900 K": 429}}, "undoped_conductivity_over_relaxation_time_1e18_per_ohm_m_s": {"300 K": 0.00061, "600 K": 0.17, "900 K": 1.3}, "undoped_conductivity_over_relaxation_time_by_axis_1e18_per_ohm_m_s": {"a": {"300 K": 0.00091, "600 K": 0.25, "900 K": 1.9}, "c": {"300 K": 2.2e-05, "600 K": 0.0061, "900 K": 0.054}}, "undoped_carriers_of_each_sign_per_cm3": {"300 K": 2300000000000000.0, "600 K": 8.2e+17, "900 K": 7.9e+18}, "fermi_level_above_the_conduction_band_bottom_eV": {"300 K": [-0.09, -0.03, 0.05, 0.31], "600 K": [-0.22, -0.11, 0.02, 0.3], "900 K": [-0.23, -0.19, -0.02, 0.28]}, "conductivity_mass_in_electron_masses": {"300 K": [0.2, 0.21, 0.23, 0.47], "600 K": [0.25, 0.25, 0.27, 0.49], "900 K": [0.3, 0.3, 0.32, 0.52]}, "seebeck_mass_in_electron_masses": {"300 K": [1.0, 1.0, 0.9, 0.79], "600 K": [0.88, 0.88, 0.83, 0.73], "900 K": [0.82, 0.82, 0.8, 0.69]}, "highest_power_factor_over_relaxation_time_1e10_W_per_m_K2_s": {"300 K": 18, "600 K": 32, "900 K": 44}, "doping_at_that_power_factor_per_cm3": {"300 K": 5e+19, "600 K": 1e+20, "900 K": 2e+20}, "seebeck_coefficient_at_that_power_factor_microvolt_per_K": {"300 K": -173, "600 K": -175, "900 K": -171}, "gap_of_these_bands_eV": 0.49}, "ground_state": {"method": "r²SCAN+rVV10", "program": "dft", "energy_above_hull_meV_per_atom": 0, "magnetic_order": "none"}, "notes_on_the_results": {"notes": ["The undoped crystal's own electrons and holes change the coefficient by 10 μV/K or more up to 10¹⁸ per cm³ at 600 K and up to 10¹⁹ at 900 K, and the second set's often at heavier doping and lower temperature too. Those values hang on the gap, and on giving electrons and holes the same relaxation time. r²SCAN usually makes a gap too narrow. HSE06 gives these bands a gap of 0.73 eV.", "The bands have a gap of 0.49 eV, against a gap of 0.54 eV without spin–orbit coupling.", "Within 0.3 eV of their bottom, the conduction bands have minima at a point near k = (0.5, 0, 0) (4 valleys). Here k is in the reciprocal axes of the conventional cell. Valleys with a barrier of under 15 meV between them count as one.", "The values without an axis are for grains of all orientations side by side. It can conduct under 5% as well along c as it does at best, so the coefficient there is of little use, and a few carriers of the other sign can set it.", "The remaining notes are on the crystal's structure and ground state.", "Only estimates put some other structures of this formula higher, so one may still be lower. They rest partly on a stored DFT result in the DFT code's r²SCAN, shifted by a fit to the scale of the DFT code's r²SCAN+rVV10, and partly on a structure that a learned potential relaxed, and DFT didn't.", "In our tests on compounds of Rh, Ir, Pd, Pt or Au with oxygen or a halogen, so narrow a gap in r²SCAN+rVV10 was typically 45 to 65% narrower than HSE06's, which may itself be too wide."]}, "run_times": {"this_property": ["r²SCAN single point, 2 runs (10 atoms): 11 s (3×3×3 k-mesh) and 21 s (5×5×5 k-mesh) on 4 vCPUs.", "r²SCAN single point with band energies (10 atoms, 75 k-points, bands at 60 k-points): 8 s on 16 vCPUs (AMD EPYC).", "r²SCAN single point with band energies, 3 runs (10 atoms, 75 k-points): from 16 s (bands at 22 k-points) to 23 s (bands at 33 k-points) on 4 vCPUs (Intel Xeon), summing to 58 s.", "r²SCAN+SOC single point with band energies, 4 runs (10 atoms, 75 k-points): from 23 s (bands at 18 k-points) to 89 s (bands at 85 k-points) on 16 vCPUs (Intel Xeon), summing to 4.4 min.", "BoltzTraP2, band interpolation and Boltzmann transport (10 atoms, 8 bands, 281 irreducible k-points): 6 s on 4 vCPUs (AMD EPYC).", "BoltzTraP2, band interpolation and search for valleys (10 atoms, 8 bands, 281 irreducible k-points): 5 s on 4 vCPUs (AMD EPYC).", "Together these used 79 vCPU-minutes."]}}